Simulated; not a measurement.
{"material": "amorphous Si₄₆Li₂₃Ti₁₉Al₁₂ oxide", "family": "silicate glasses and oxynitrides", "design": {"base": "Si", "second": "Ti", "second_percent": 19, "third": "Li", "third_percent": 23, "fourth": "Al", "fourth_percent": 12, "nitrogen": 0}, "nominal_atomic_percent": {"Al": 4.62, "Li": 8.86, "O": 61.46, "Si": 17.73, "Ti": 7.32}, "method": "One cell of this glass, which learned potentials quenched from the melt and DFT then relaxed. One cell's values scatter about the glass's. Springs kept the hot anions from pairing. So fast a quench leaves more disorder than a real glass has, and the composition may really crystallise or unmix. VASP then calculated the cells in r²SCAN+rVV10 at one k-point, without spin. A cell counts as relaxed if no force is over 0.15 eV/Å. A learned potential proposes how the ions follow a strain or a field, and directions in which it slides are pinned. That can leave one cell's modulus a fifth too high. The moduli are Voigt's averages, an upper bound. Neighbours are counted within 1.32 times the cation's usual distance to its three nearest anions, and their means are over the cations. The mean bond length averages each kind of bond's median. The formation energy is from the elements' crystals and molecules, whose runs had their own cutoff and k-meshes, with no correction. The electrons' responses are plain r²SCAN's. The spectrum is of independent electrons on a finer mesh, with the empty bands raised by HSE06's shift. Tauc's line is fitted where α is 30,000 to 200,000 per cm, and no gap is given where it ends well below the cells' lowest transitions. The index is at 633 nm, from ε∞ in a finite field, with that spectrum's dispersion.", "check_against_measurements": {"summary": "Against measurements on dense films and bulk glasses of oxides and oxynitrides, this method's mean error, and its root-mean-square error in a change, were: density 1% low and 5% (45 cases); Young's modulus 18% low and 21% (29 cases); index 1% high and 3% (34 cases); dielectric constant κ 3% low and 37% (76 cases); Tauc gap 13% low and 23% (31 cases, and 1 with no value). Over amorphous materials of all sorts, they were 1% high and 2% for 50 bond lengths, and 1% high and 13% for 53 coordination numbers. No formation energy or thermal conductivity was compared.", "properties": {"density": {"bar": "met", "least_change_taken_as_resolved": "12%"}, "Young's modulus": {"bar": "missed, with an error in a change of 21% (23% among films), against a bar of 11% and 64% for predicting no change", "least_change_taken_as_resolved": "26%"}, "refractive index": {"bar": "missed, with an error in a change of 4.1% among films, against a bar of 3.5% and 19% for predicting no change", "least_change_taken_as_resolved": "7%"}, "dielectric constant κ": {"bar": "missed, with an error in a change of 37% (45% among films), against a bar of 15% and 90% for predicting no change", "least_change_taken_as_resolved": "57%"}, "Tauc gap": {"bar": "missed, with an error in a change of 23%, against a bar of 9% and 39% for predicting no change", "least_change_taken_as_resolved": "26%"}, "mean bond length": {"bar": "missed, with an error in a change of 2.7% among films, against a bar of 2% and 22% for predicting no change", "least_change_taken_as_resolved": "4%"}, "mean coordination number": {"bar": "missed, with an error in a change of 13% (15% among films), against a bar of 10% and 69% for predicting no change", "least_change_taken_as_resolved": "17%"}}}, "atoms_in_the_cell": {"Al": 4, "Li": 10, "O": 63, "Si": 18, "Ti": 8}, "density_g_per_cm3": 2.696, "youngs_modulus_gpa": 83.259, "mean_coordination": 4.25, "mean_bond_length_angstrom": 1.797, "formation_energy_ev_per_atom": -2.993, "static_dielectric_constant": 7.641, "refractive_index": 1.687, "tauc_gap_ev": 4.914, "bulk_modulus_gpa": 66.662, "shear_modulus_gpa": 32.225, "electronic_dielectric_constant": 2.778, "hse06_gap_between_levels_at_gamma_ev": 4.888, "failures": [], "structure_from_the_learned_potential": {"cubic_cell_side_angstrom": 10.837, "positions_angstrom": {"Al": [[1.173, 4.046, 1.76], [6.553, 9.459, 5.245], [4.248, 0.297, 4.322], [7.341, 5.884, 6.11]], "Li": [[4.437, 9.982, 9.372], [2.465, 5.29, 6.619], [5.364, 5.641, 9.16], [7.488, 9.804, 10.551], [3.025, 1.77, 2.474], [1.071, 3.555, 9.019], [5.173, 7.231, 1.135], [2.121, 9.285, 3.46], [8.933, 8.724, 6.129], [0.649, 6.467, 0.847]], "O": [[0.714, 5.729, 5.903], [6.288, 9.616, 8.902], [5.009, 3.732, 9.375], [4.151, 2.048, 3.987], [3.212, 8.994, 7.952], [6.921, 3.136, 5.079], [8.941, 5.335, 5.829], [5.071, 8.792, 5.947], [2.873, 1.816, 9.403], [2.234, 5.458, 1.673], [6.263, 6.046, 4.77], [9.453, 9.282, 2.382], [5.867, 10.538, 4.035], [10.441, 3.894, 7.527], [8.457, 4.266, 3.143], [3.953, 4.674, 4.6], [3.282, 0.295, 5.77], [10.266, 2.018, 9.264], [5.157, 5.595, 0.336], [9.05, 1.867, 0.821], [7.506, 10.284, 6.524], [9.892, 6.251, 9.549], [2.196, 3.101, 5.522], [5.868, 4.238, 2.884], [4.518, 10.163, 0.43], [2.936, 7.105, 6.245], [6.23, 8.542, 1.832], [2.086, 9.789, 10.03], [8.272, 0.465, 9.545], [7.349, 1.953, 2.886], [8.682, 8.558, 9.216], [6.99, 0.186, 1.122], [8.876, 6.803, 2.791], [0.492, 8.327, 8.541], [10.582, 5.043, 1.805], [1.363, 2.834, 3.045], [5.823, 1.474, 7.913], [7.206, 6.346, 9.436], [2.185, 0.888, 0.983], [1.28, 3.262, 0.173], [0.821, 0.979, 5.048], [1.253, 10.633, 7.498], [10.516, 3.417, 4.987], [2.628, 4.213, 8.13], [3.119, 7.934, 1.238], [6.679, 2.841, 0.54], [7.609, 7.475, 6.855], [4.568, 2.997, 6.48], [7.884, 8.668, 4.442], [8.559, 4.026, 9.346], [10.335, 10.607, 0.121], [10.579, 8.089, 0.275], [3.637, 10.353, 2.848], [4.441, 6.496, 2.881], [1.99, 7.243, 3.561], [10.305, 7.934, 4.681], [5.105, 7.224, 8.025], [1.552, 9.279, 5.296], [1.145, 9.541, 1.966], [3.695, 2.902, 0.968], [6.653, 4.694, 7.252], [8.25, 2.232, 7.448], [8.272, 5.391, 0.72]], "Si": [[10.587, 9.449, 1.238], [10.338, 4.649, 6.04], [1.733, 9.434, 8.516], [1.733, 10.76, 5.932], [2.937, 6.751, 2.299], [9.122, 8.186, 3.564], [7.16, 3.405, 3.513], [9.05, 5.359, 2.135], [2.499, 2.179, 0.1], [0.969, 2.548, 4.594], [4.105, 7.997, 6.961], [8.478, 5.501, 9.973], [9.332, 3.024, 8.35], [7.498, 1.702, 1.299], [10.095, 7.882, 9.543], [3.755, 3.146, 5.085], [5.173, 5.415, 3.819], [9.538, 1.036, 10.362]], "Ti": [[5.621, 10.076, 2.033], [5.186, 3.89, 0.401], [7.125, 0.27, 8.079], [6.559, 3.001, 6.837], [1.253, 7.427, 5.18], [2.795, 9.92, 0.92], [6.912, 7.874, 8.429], [3.807, 2.98, 8.294]]}}, "structure_relaxed_by_dft": {"cubic_cell_side_angstrom": 10.85, "positions_angstrom": {"Al": [[1.178, 4.058, 1.778], [6.56, 9.46, 5.243], [4.254, 0.301, 4.33], [7.338, 5.885, 6.142]], "Li": [[4.433, 9.985, 9.396], [2.458, 5.289, 6.592], [5.395, 5.605, 9.081], [7.488, 9.807, 10.578], [3.03, 1.74, 2.473], [1.051, 3.643, 9.068], [5.219, 7.195, 1.124], [2.124, 9.307, 3.48], [8.936, 8.737, 6.142], [0.656, 6.471, 0.83]], "O": [[0.704, 5.736, 5.901], [6.29, 9.627, 8.925], [5.022, 3.675, 9.326], [4.167, 2.051, 3.994], [3.217, 9.0, 7.943], [6.929, 3.156, 5.112], [8.934, 5.326, 5.869], [5.073, 8.799, 5.931], [2.836, 1.826, 9.394], [2.249, 5.465, 1.686], [6.257, 6.061, 4.807], [9.47, 9.307, 2.385], [5.869, 10.543, 4.035], [10.463, 3.901, 7.543], [8.466, 4.286, 3.165], [3.949, 4.687, 4.609], [3.288, 0.305, 5.78], [10.276, 2.026, 9.286], [5.169, 5.562, 0.291], [9.065, 1.866, 0.838], [7.517, 10.266, 6.535], [9.903, 6.263, 9.562], [2.2, 3.106, 5.536], [5.878, 4.248, 2.915], [4.53, 10.204, 0.451], [2.936, 7.11, 6.242], [6.252, 8.548, 1.807], [2.119, 9.787, 10.039], [8.275, 0.468, 9.574], [7.361, 1.968, 2.905], [8.7, 8.584, 9.213], [7.008, 0.182, 1.143], [8.896, 6.823, 2.79], [0.503, 8.338, 8.552], [10.602, 5.053, 1.826], [1.372, 2.838, 3.055], [5.846, 1.441, 7.879], [7.223, 6.363, 9.437], [2.172, 0.883, 0.969], [1.273, 3.28, 0.185], [0.828, 0.98, 5.059], [1.262, 10.658, 7.52], [10.526, 3.418, 5.001], [2.615, 4.262, 8.155], [3.133, 7.958, 1.249], [6.684, 2.829, 0.542], [7.62, 7.481, 6.864], [4.568, 3.003, 6.49], [7.89, 8.678, 4.439], [8.567, 4.034, 9.36], [10.363, 10.627, 0.123], [10.593, 8.107, 0.272], [3.624, 10.387, 2.854], [4.457, 6.509, 2.881], [2.0, 7.266, 3.568], [10.323, 7.954, 4.685], [5.12, 7.234, 8.013], [1.562, 9.285, 5.326], [1.155, 9.552, 1.967], [3.695, 2.894, 0.942], [6.638, 4.706, 7.29], [8.262, 2.246, 7.461], [8.288, 5.398, 0.727]], "Si": [[10.606, 9.466, 1.239], [10.343, 4.652, 6.053], [1.746, 9.445, 8.524], [1.737, 10.772, 5.949], [2.947, 6.767, 2.308], [9.137, 8.205, 3.566], [7.17, 3.42, 3.54], [9.064, 5.371, 2.146], [2.479, 2.18, 0.088], [0.968, 2.549, 4.604], [4.111, 8.003, 6.954], [8.487, 5.512, 9.99], [9.347, 3.032, 8.366], [7.513, 1.702, 1.318], [10.112, 7.899, 9.55], [3.761, 3.153, 5.089], [5.179, 5.429, 3.835], [9.549, 1.037, 10.384]], "Ti": [[5.63, 10.08, 2.035], [5.183, 3.855, 0.331], [7.146, 0.253, 8.085], [6.565, 3.004, 6.871], [1.253, 7.432, 5.194], [2.798, 9.935, 0.927], [6.925, 7.897, 8.44], [3.754, 2.987, 8.271]]}}, "run_times": ["melt and quench on the learned potential PET-MAD-S 1.6 (with VASP's single points, to correct its pressure), 6 runs (97 to 104 atoms): 2,855 to 8,077 s each on 4 vCPUs (AMD EPYC, Intel Xeon).", "r²SCAN+rVV10 relaxation in VASP, 6 runs (97 to 104 atoms): 286 to 642 s each on 16 vCPUs (AMD EPYC).", "r²SCAN response to a field in VASP, 4 runs (101 to 104 atoms): 963 to 3,103 s each on 16 vCPUs (AMD EPYC, Intel Xeon).", "r²SCAN response to a field in VASP (again, by damped steps, as the Born charges had missed their sum rule), 2 runs (101 to 103 atoms): 1,546 to 1,547 s each on 16 vCPUs (AMD EPYC).", "r²SCAN+rVV10 force constants in VASP, 4 runs (101 to 104 atoms): 626 to 707 s each on 16 vCPUs (AMD EPYC).", "r²SCAN+rVV10 elastic constants in VASP, 6 runs (97 to 104 atoms): 686 to 1,657 s each on 16 vCPUs (AMD EPYC, Intel Xeon).", "HSE06 levels in VASP, 4 runs (101 to 104 atoms): 149 to 218 s each on 16 vCPUs (AMD EPYC).", "r²SCAN optical spectrum in VASP, 4 runs (101 to 104 atoms): 463 to 529 s each on 16 vCPUs (AMD EPYC, Intel Xeon)."]}